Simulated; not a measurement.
{"formula": "NaLi2NpO4", "space_group": "I-4m2", "property": "electric field gradients and quadrupole couplings", "method": {"name": "r²SCAN+U (U = 1 eV on Np)", "program": "dft", "known_error": "In our tests on 74 crystals, none a known magnet or with a U, 83 quadrupole couplings lay typically 10% from the measured ones, but small ones can be far off, and in four salts with nearly degenerate d orbitals Fe's Mössbauer splittings were mostly 1.6 to 3 times too large."}, "notes": ["The gradients are for atoms at rest. Vzz is the tensor's principal value of largest size. A coupling is the size of eQVzz/h, for the isotope's tabulated quadrupole moment Q (Stone, IAEA, INDC(NDS)-0833, 2021). A site's number counts its element's sites in the structure's order.", "Spin–orbit coupling is left out, which can move the gradients at and beside Np. In our tests it moved some heavy elements' by next to nothing, and Bi's in Bi₂Se₃ by over half.", "The gradients are those of the magnetic state, whose order, uneven filling of the orbitals or slight distortion can give a site a gradient or an asymmetry that the structure's symmetry forbids. Where it makes a site's atoms differ, the largest is given. An NQR line leaves out the hyperfine field of that order, which would split it.", "The remaining notes are on the crystal's structure and ground state.", "The ground state's moments on neptunium are the spins alone, without the orbital moments that spin–orbit coupling brings. The real moments on neptunium, and their order, may be quite different, or they may vanish.", "With spin–orbit coupling a gap in r²SCAN+U is usually too narrow, so it needn't be nearer the real one than the gap without.", "r²SCAN+U can choose the wrong magnetic order, or give one to a crystal that really has none."], "caution": "The crystal's structure or ground state is in some doubt; see the notes after the results.", "values": {"sites": {"Na": {"Vzz_1e21_V_per_m2": 0.23, "asymmetry": 0.09, "Vzz_axis": "at 88° to its shortest bond (to O)", "isotope": "23Na", "quadrupole_coupling_size_MHz": 0.57, "highest_NQR_line_MHz": 0.285}, "Li1": {"Vzz_1e21_V_per_m2": -0.157, "asymmetry": 0.02, "isotope": "7Li", "quadrupole_coupling_size_MHz": 0.152, "highest_NQR_line_MHz": 0.076}, "Li2": {"Vzz_1e21_V_per_m2": 0.098, "asymmetry": 0.0, "isotope": "7Li", "quadrupole_coupling_size_MHz": 0.095, "highest_NQR_line_MHz": 0.048}, "Np": {"Vzz_1e21_V_per_m2": null}, "O1": {"Vzz_1e21_V_per_m2": -3.16, "asymmetry": 0.58, "isotope": "17O", "quadrupole_coupling_size_MHz": 1.95, "highest_NQR_line_MHz": 0.554}, "O2": {"Vzz_1e21_V_per_m2": 2.24, "asymmetry": 0.58, "isotope": "17O", "quadrupole_coupling_size_MHz": 1.39, "highest_NQR_line_MHz": 0.393}}}, "structure": {"cell": {"a": 4.541, "c": 8.877}, "sites": [["Na", "2a", 0, 0, 0], ["Li", "2b", 0, 0, 0.5], ["Li", "2c", 0, 0.5, 0.25], ["Np", "2d", 0, 0.5, 0.75], ["O", "4e", 0, 0, 0.2625], ["O", "4f", 0, 0.5, 0.5285]], "relaxed_in": "r²SCAN+U (U = 1 eV on Np)", "starting_structure": "a calculated one from the Alexandria database"}, "ground_state": {"method": "r²SCAN+U", "program": "dft", "energy_above_hull_meV_per_atom": 41, "magnetic_order": "antiferromagnetic"}, "notes_on_the_results": {"notes": ["In 10²¹ V/m², Vzz comes out as +16.2 (asymmetry 0.15) at Np. That isn't given as a value, since the f shell may be partly filled, and this calculation can't be relied on for which of its orbitals are filled.", "The remaining notes are on the crystal's structure and ground state.", "An order of the f orbitals strains the crystal by up to 0.5% and shifts atoms by up to 0.05 Å, which is averaged out in the structure that is given.", "The electrons with a U may settle in several states, and this is the lowest that a search found in this cell."]}, "run_times": {"this_property": ["r²SCAN+U single point with electric field gradients (16 atoms, 210 k-points, spin-polarised): 40 s on 16 vCPUs (Intel Xeon)."]}}